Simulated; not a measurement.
{"formula": "AgMgGaF6", "space_group": "P-31c", "property": "point defect", "of": {"defect": "F vacancy"}, "method": {"name": "HSE06 supercell at one k-point, with the atoms held where r²SCAN left them after a search in PBEsol, and corrected for its size", "program": "VASP 6.6.1, with our DFT code for the band gap and the permittivities, and pydefect 0.10.1 for the correction", "known_error": "Seven anion vacancies' levels were 0.5 eV from measured ones on average."}, "notes": ["Charges from +1 to −1 were calculated, in a supercell of 72 atoms whose images lie 10.3 Å apart. There, at one mean-value k-point, away from Γ, VASP relaxed seven defect structures with PBEsol, and then, with r²SCAN, the best at each charge that the defect held. A relaxation stops, often at its first step in the second functional, once it is predicted to gain under 4 meV more in the first or 8 meV in the second, and that gain is counted. One that runs out of steps may have up to 50 meV left. The size correction (after Kumagai and Oba) uses a static permittivity of 5.6.", "Only the nearest neighbours are listed, so longer bonds may be left out.", "The remaining notes are on the crystal's structure and ground state.", "r²SCAN puts Cu's and Ag's filled d levels too high, so such a compound's gap is typically 1 to 2 eV too narrow, and can close."], "caution": "Some of these results are doubtful; see the notes after them.", "structure": {"cell": {"a": 5.202, "c": 10.284}, "sites": [["Ag", "2b", 0, 0, 0], ["Mg", "2c", "1/3", "2/3", 0.25], ["Ga", "2d", "2/3", "1/3", 0.25], ["F", "12i", 0.0132, 0.3806, 0.6482]], "relaxed_in": "r²SCAN", "starting_structure": "a calculated one from the Alexandria database"}, "values": {"host_band_gap_eV": 4.56, "stable_charges": [1, -1], "transition_levels": [{"charges": "+1/-1", "above_valence_band_eV": 3.04, "below_conduction_band_eV": 1.52}]}, "ground_state": {"method": "r²SCAN", "program": "our DFT code", "energy_above_hull_meV_per_atom": 28, "magnetic_order": "none"}, "notes_on_the_results": {"notes": ["VASP then ran HSE06 on three of the defect's structures and on the perfect cell, with the atoms held. Those are the states that were stable in r²SCAN or might become so, and the hybrid hasn't tested any other charge. The valence-band top is the perfect cell's highest level, moved by r²SCAN's step from its k-point to the true top, and the gap of 4.6 eV is HSE06's by our DFT code.", "As the Fermi level rises through the gap, the defect's charge goes from +1 to −1. (+1/−1) lies 3.04 eV above the valence-band top and 1.52 eV below the conduction-band bottom. It takes more than one electron at once (negative U), and there the charge 0 lies 0.20 eV higher.", "Counting from the valence-band top, the study from r²SCAN's energies, in the same gap, has (+1/−1) at 2.84 eV.", "At a charge of +1, its nearest Ga (at first 1.90 Å away) moves about 0.3 Å outwards, and its nearest Mg (at first 1.99 Å away) moves about 0.3 Å outwards. At a charge of −1, one Ag atom nearby moves 1.4 Å towards the site, and then has 1 Ga at 2.49 Å, 5 F at 2.61 to 3.03 Å and 1 Mg at 2.89 Å.", "HSE06 often makes so wide a gap too narrow, by a few tenths of an eV or, in the widest, by over 2 eV, so levels may lie further from one edge or both than is given, and one just inside the true gap may be missed."]}, "run_times": {"this_property": ["Our DFT code, r²SCAN single point, 2 runs (18 atoms): 8 s (48 k-points) and 14 s (196 k-points) on 4 vCPUs (AMD EPYC).", "Our DFT code, HSE06 single point with band energies (18 atoms, 48 k-points, bands at 2 k-points): 78 s on 16 vCPUs (Intel Xeon).", "Our DFT code, r²SCAN single point with band energies (18 atoms, 108 k-points, bands at 4 k-points): 12 s on 4 vCPUs (AMD EPYC).", "Our DFT code, r²SCAN DFPT Γ-point phonons, permittivity and Born charges with their ground state (18 atoms, 75 k-points, further k-points of its own for the field's response): 42 s on 16 vCPUs (AMD EPYC).", "pydefect, finite-size charge corrections, 8 runs: 2 to 3 s each on 4 vCPUs, summing to 19 s.", "Its runs, timed or not, include those on the perfect crystal, and the semilocal search for the defect's structures."]}}